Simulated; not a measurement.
{"formula": "InBr3", "space_group": "R-3", "property": "point defect", "of": {"defect": "Sn on In's site"}, "method": {"name": "HSE06 supercell at one k-point, with the atoms held where r²SCAN+rVV10 left them after a search in PBEsol, and corrected for its size", "program": "VASP 6.6.1, with our DFT code for the band gap and the permittivities, and pydefect 0.10.1 for the correction"}, "notes": ["Charges from +1 to −1 were calculated, in a supercell of 48 atoms whose images lie 12.0 Å apart. There, at one mean-value k-point, away from Γ, VASP relaxed eight defect structures with PBEsol, and then, with r²SCAN+rVV10, the best at each charge that the defect held. A relaxation stops, often at its first step in the second functional, once it is predicted to gain under 4 meV more in the first or 8 meV in the second, and that gain is counted. One that runs out of steps may have up to 50 meV left. The size correction (after Kumagai and Oba) uses a static permittivity of 4.3 to 8.5 by axis.", "Only the nearest neighbours are listed, so longer bonds may be left out.", "The remaining notes are on the crystal's structure and ground state.", "The gap of a halide in r²SCAN+rVV10 is typically 25 to 35% too narrow, by our tests."], "caution": "Some of these results are doubtful; see the notes after them.", "values": {"host_band_gap_eV": 3.81, "stable_charges": [1, 0, -1], "transition_levels": [{"charges": "+1/0", "above_valence_band_eV": 2.23, "below_conduction_band_eV": 1.58}, {"charges": "0/-1", "above_valence_band_eV": 2.44, "below_conduction_band_eV": 1.36}]}, "structure": {"cell": {"a": 6.721, "c": 18.9}, "sites": [["In", "6c", 0, 0, 0.1662], ["Br", "18f", 0.0011, 0.3467, 0.418]], "relaxed_in": "r²SCAN+rVV10", "starting_structure": "a calculated one from the Open Quantum Materials Database"}, "ground_state": {"method": "r²SCAN+rVV10", "program": "our DFT code", "energy_above_hull_meV_per_atom": 0, "magnetic_order": "none"}, "notes_on_the_results": {"notes": ["VASP then ran HSE06 on three of the defect's structures and on the perfect cell, with the atoms held. Those are the states that were stable in r²SCAN or might become so, and the hybrid hasn't tested any other charge. The valence-band top is the perfect cell's highest level, moved by r²SCAN's step from its k-point to the true top, and the gap of 3.8 eV is HSE06's by our DFT code.", "As the Fermi level rises through the gap, the defect's charge goes from +1 to 0, then −1. (+1/0) lies 2.23 eV above the valence-band top and 1.58 eV below the conduction-band bottom. (0/−1) lies 2.44 eV above the valence-band top and 1.36 eV below the conduction-band bottom.", "Counting from the valence-band top, the study from r²SCAN+rVV10's energies, in the same gap, has (+1/0) at 2.14 eV; (0/−1) at 2.46 eV.", "At a charge of +1, it has 6 Br at 2.63 Å, where In had 6 Br at 2.69 Å. At a charge of 0, with one unpaired electron and 37% of the atoms' spin on one Sn, it has 6 Br at 2.76 to 2.79 Å, where In had 6 Br at 2.69 Å. At a charge of −1, it has 6 Br at 2.90 to 2.94 Å, where In had 6 Br at 2.69 Å.", "The charge 0 is stable by only 0.10 eV, which is within this method's error, so it may not be stable at all. HSE06 often makes so wide a gap too narrow, by a few tenths of an eV or, in the widest, by over 2 eV, so levels may lie further from one edge or both than is given, and one just inside the true gap may be missed."], "on_the_method": {"known_error": "Twenty donors' levels were 0.13 eV from measured ones on average, but the eight deeper than 0.1 eV were 0.3 off and the worst 1.2."}}, "run_times": {"this_property": ["Our DFT code, r²SCAN single point, 2 runs (8 atoms): 6 s (50 k-points) and 9 s (196 k-points) on 4 vCPUs (Intel Xeon).", "Our DFT code, r²SCAN single point with band energies, 4 runs (8 atoms): from 6 s (50 k-points, bands at 18 k-points) to 8 s (50 k-points, bands at 41 k-points) on 4 vCPUs (Intel Xeon), summing to 27 s.", "Our DFT code, HSE06 single point with band energies (8 atoms, 25 k-points, bands at 5 k-points): 52 s on 16 vCPUs (Intel Xeon).", "Our DFT code, r²SCAN DFPT Γ-point phonons, permittivity and Born charges with their ground state (8 atoms, 50 k-points, further k-points of its own for the field's response): 34 s on 16 vCPUs (Intel Xeon).", "pydefect, finite-size charge corrections, 9 runs: 2 to 4 s each on 4 vCPUs, summing to 23 s.", "Its runs, timed or not, include those on the perfect crystal, and the semilocal search for the defect's structures."]}}